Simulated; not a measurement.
{"formula": "Y3Pd2Ga3Ge", "space_group": "P-62m", "property": "electric field gradients and quadrupole couplings", "method": {"name": "r²SCAN", "program": "our DFT code", "known_error": "In our tests on 74 crystals, 83 quadrupole couplings of various elements lay typically 10% from the measured ones, and within 25% four times in five, though small ones can be far off."}, "notes": ["The gradients are for atoms at rest. Vzz is the tensor's principal value of largest size. A coupling is the size of eQVzz/h, for the isotope's tabulated quadrupole moment Q (Stone, IAEA, INDC(NDS)-0833, 2021).", "The gradient at Pd is what is left of large parts that cancel. In our repeats of gradients over 0.3 × 10²¹ V/m² that passed our other checks, our DFT code's and VASP's sizes differed by over a quarter at 3 of 36 sites of Pd and 12 of 55 of Pt."], "caution": "Some of these results are doubtful; see the notes after them.", "values": {"sites": {"Y": {"Vzz_1e21_V_per_m2": 4.15, "asymmetry": 0.77}, "Pd": {"Vzz_1e21_V_per_m2": 11.7, "asymmetry": 0.0, "isotope": "105Pd", "quadrupole_coupling_size_MHz": 187, "highest_NQR_line_MHz": 56.0}, "Ga": {"Vzz_1e21_V_per_m2": -9.14, "asymmetry": 0.43, "Vzz_axis": "at right angles to c", "isotope": "69Ga", "quadrupole_coupling_size_MHz": 37.8, "highest_NQR_line_MHz": 19.5}, "Ge": {"Vzz_1e21_V_per_m2": 4.06, "asymmetry": 0.0, "isotope": "73Ge", "quadrupole_coupling_size_MHz": 19.2, "highest_NQR_line_MHz": 3.21}}}, "structure": {"cell": {"a": 7.415, "c": 3.786}, "sites": [["Y", "3f", 0.3947, 0, 0], ["Pd", "2d", "1/3", "2/3", 0.5], ["Ga", "3g", 0.7297, 0, 0.5], ["Ge", "1a", 0, 0, 0]], "relaxed_in": "r²SCAN", "starting_structure": "a calculated one from the Open Quantum Materials Database"}, "ground_state": {"method": "r²SCAN", "program": "our DFT code", "energy_above_hull_meV_per_atom": 107, "magnetic_order": "none"}, "notes_on_the_results": {"notes": ["By Löwdin's projections, Ga's p orbital along the axis of Vzz holds 0.95 electrons, and the two across it 0.67 each on average. These counts move charge from anions to cations, so they compare only between sites with like neighbours, and to about 0.03 electron. In our tests such counts followed large changes of a gradient, but not always those of about 10%.", "At Y, Pd and Ge, a coarser mesh of k-points may change the gradient by up to a quarter, or by 0.04 × 10²¹ V/m² where it is small."]}, "run_times": {"this_property": ["Our DFT code, r²SCAN single point with electric field gradients (9 atoms, 2,662 k-points): 17 s on 16 vCPUs (AMD EPYC).", "Our DFT code, r²SCAN single point with electric field gradients (9 atoms, 1,377 k-points): 72 s on 4 vCPUs (Intel Xeon).", "Our DFT code, r²SCAN single point (9 atoms, 637 k-points): 42 s on 4 vCPUs (Intel Xeon).", "Together these used 12 vCPU-minutes."]}}